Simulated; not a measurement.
{"formula": "NdSF", "space_group": "P4/nmm", "property": "surface energy and band edges", "of": {"face": "(0 0 1)", "termination": "S, with Nd at 0.86 Å beneath it as cut"}, "method": {"name": "r²SCAN on a slab, with HSE06 for the band edges that are marked so", "program": "our DFT code", "known_error": "In our tests on ten faces, ionisation energies were on average 0.4 eV off in HSE06 and 0.8 in r²SCAN, and up to 1.1 and 1.7 too low (MgO), and seven faces' affinities 0.3 and 0.4 eV off on average, and up to 0.9 and 1.2; the surface energy is untested."}, "notes": ["The cut breaks 12.8 Nd–S (2.92 Å) bonds per nm², for the two new faces together.", "The band edges leave out the 4f levels of Nd, which may really lie in the gap and set the ionisation energy or the affinity.", "The slab is bare and stoichiometric. A learned potential (PET-OMat) chose its cut and starting positions, from which r²SCAN relaxed it, with its middle held. A reconstruction may have been missed.", "The remaining notes are on the crystal's structure and ground state.", "Nd is calculated as trivalent, with its 4f electrons held in the core, so their moment and levels are left out. Its PAW file is pslibrary's, regenerated with an added f projector that was set by agreement with VASP.", "The gap in r²SCAN is typically 20 to 30% too narrow, by our tests."], "structure": {"origin_choice": 2, "cell": {"a": 3.946, "c": 6.935}, "sites": [["Nd", "2c", 0.25, 0.25, 0.2281], ["S", "2c", 0.25, 0.25, 0.6487], ["F", "2a", 0.75, 0.25, 0]], "relaxed_in": "r²SCAN", "starting_structure": "a measured one from the Crystallography Open Database", "slab": {"atoms": 18, "thickness_A": 20.8, "surface_cell": {"a": 3.95, "b": 3.95, "gamma": 90.0}}}, "values": {"surface_energy_J_per_m2": 0.6, "ionisation_energy_eV": 6.71, "electron_affinity_eV": 5.05, "ionisation_energy_hse06_eV": 7.05, "electron_affinity_hse06_eV": 4.9, "gap_at_face_eV": 1.66, "tensile_surface_stress_averaged_over_directions_N_per_m": 2.9, "outer_atoms_move_out_from_slab_middle_A": {"S": 0.08}}, "ground_state": {"method": "r²SCAN", "program": "our DFT code", "energy_above_hull_meV_per_atom": 0, "magnetic_order_without_4f_moments": "none"}, "run_times": {"this_property": ["The learned potential PET-OMat, first guess at the structure, which DFT may not use (6 atoms): 11 s on 4 vCPUs (Intel Xeon).", "The learned potential PET-OMat, screening and relaxations of candidate slabs, 3 runs (at most 128 atoms): from 30 s (1 face) to 3.4 min (12 faces) on 16 vCPUs, summing to 4.8 min.", "Our DFT code, r²SCAN relaxation in a fixed cell, 2 runs (25 k-points, cell with vacuum): 12 s (12 atoms, 4 steps) and 14 s (18 atoms, 2 steps) on 4 vCPUs (AMD EPYC).", "Our DFT code, r²SCAN relaxation in a fixed cell, 6 runs (cell with vacuum): from 13 s (24 atoms, 15 k-points, 7 steps) to 83 s (72 atoms, 10 k-points, 7 steps) on 16 vCPUs (AMD EPYC), summing to 3.5 min.", "Our DFT code, r²SCAN single point, 11 runs: from 6 s (6 atoms, 144 k-points) to 35 s (48 atoms, 4 k-points, cell with vacuum) on 4 vCPUs (AMD EPYC), summing to 2.9 min.", "Our DFT code, r²SCAN single point, 5 runs (cell with vacuum): from 13 s (36 atoms, 18 k-points) to 46 s (72 atoms, 12 k-points) on 16 vCPUs (AMD EPYC), summing to 2.1 min.", "Our DFT code, r²SCAN single point with band energies, 4 runs (cell with vacuum): from 12 s (18 atoms, 36 k-points, bands at 23 k-points) to 98 s (72 atoms, 12 k-points, bands at 21 k-points) on 16 vCPUs (AMD EPYC), summing to 3.0 min.", "Our DFT code, r²SCAN single point with band energies, 2 runs (6 atoms, bands at 1 k-point): 5 s (108 k-points) and 5 s (64 k-points) on 4 vCPUs (AMD EPYC).", "Our DFT code, HSE06 single point with band energies (6 atoms, 108 k-points, bands at 2 k-points): 23 s on 16 vCPUs (AMD EPYC).", "Our DFT code, HSE06 single point, 4 runs (cell with vacuum): from 32 s (12 atoms, 16 k-points) to 12 min (48 atoms, 4 k-points) on 16 vCPUs (AMD EPYC), summing to 22 min.", "Together these used 9.7 vCPU-hours.", "These runs were for 4 cuts of its faces together."]}}